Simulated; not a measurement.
{"formula": "LuInO3", "space_group": "P6_3cm", "property": "large polarons", "method": {"name": "r²SCAN, by Fröhlich's model and Feynman's solution of it, from the band masses, the Born charges and the vibrations at Γ", "program": "dft", "known_error": "In our tests on six simple semiconductors and halides, the electrons' coupling lay within 20% of the value that follows from measurements in five (listed by Devreese, arXiv:cond-mat/0004497) and was half of it in CuCl (whose measured phonon we took from memory), and holes, edges of d or f bands and compounds of Pb, Bi or Po weren't tested."}, "notes": ["Spin–orbit coupling is left out. Where an edge is made of the levels of In, other than s levels, it can change that carrier's mass severalfold, and the other values change with the mass.", "r²SCAN puts lutetium's filled 4f level too high, which may make the holes too heavy. In our tests on 66 wide-gap oxides of Lu, their conductivity mass in r²SCAN was typically 1.5 times that on HSE06's bands, and in 20 it was over twice that.", "Masses are in electron masses, at the polar phonons' energy from each band edge, and α is the Fröhlich coupling. The model leaves out short-range forces, which can trap a carrier whatever its α.", "Here k is in the reciprocal vectors of the cell that is given.", "The remaining notes are on the crystal's structure and ground state.", "The gap of an oxide of Zn, Cd, In or tetravalent Sn in r²SCAN is often half the real one."], "caution": "The crystal's structure or ground state is in some doubt; see the notes after the results.", "structure": {"cell": {"a": 6.202, "c": 12.189}, "sites": [["Lu", "2a", 0, 0, 0], ["Lu", "4b", "1/3", "2/3", 0.0359], ["In", "6c", 0.3333, 0, 0.2699], ["O", "2a", 0, 0, 0.3065], ["O", "4b", "1/3", "2/3", 0.2372], ["O", "6c", 0.3027, 0, 0.0972], ["O", "6c", 0.367, 0, 0.4402]], "relaxed_in": "r²SCAN", "starting_structure": "a calculated one from the Alexandria database"}, "values": {"electron_frohlich_coupling": 1.45, "electron_polaron_binding_meV": 93, "electron_polaron_mass_m_e": 0.48, "hole_frohlich_coupling": 4.66, "hole_polaron_binding_meV": 314, "hole_polaron_mass_m_e": null, "mean_longitudinal_polar_phonon_meV": 63}, "ground_state": {"method": "r²SCAN", "program": "dft", "energy_above_hull_meV_per_atom": 33, "magnetic_order": "none"}, "notes_on_the_results": {"notes": ["ε∞ is 4.17 and ε₀ is 13.2, and 1/ε∞ − 1/ε₀, as a mean over directions, is 0.164. The longitudinal polar modes that screen most lie between 45 and 79 meV.", "Electrons, at Γ: the conductivity mass is 0.36, and α uses ⟨√m⟩² = 0.35. Summed over the polar modes, α is 1.45, and with a mean phonon of 63 meV the length √(ħ/2mω) is 13.1 Å. The polaron is bound by 92.9 meV, and its mass is 0.48.", "Holes, at a point near k = (0.43, 0, 0): the conductivity mass is 2.8, and α uses ⟨√m⟩² = 3.6. Summed over the polar modes, α is 4.66, and with a mean phonon of 63 meV the length √(ħ/2mω) is 4.1 Å. The polaron is bound by 314 meV, and its mass is 13. With the band's anisotropy, the coupling adds to the polaron's mass, to first order, as α = 6.06 would in a round band. By direction and band, the masses run from about 1.5 to 17 or more, so one mass stands for them only roughly. The polaron's mass counts as no value, since at so strong a coupling it rises steeply with any error in α, and the carrier may trap itself. Another valley at a point near k = (0, 0, 0.01), 0.07 eV further from the gap, is left out.", "Each band within 0.12 eV of an edge is calculated out to 0.4 Å⁻¹ from it, and interpolated smoothly between the calculated directions. The conductivity mass is from the carriers' mean squared speed in those bands, by Boltzmann's weights. Their kT is set to two fifths of the phonons' energy, so that a parabolic band's current would be carried at that energy.", "For the coupling and the range of masses, a band is taken as a parabola in each direction, which understates α and the polaron's mass where it flattens further out. Where it doesn't reach the phonons' energy, the parabola is fitted where it comes nearest to that, and is rough. In the coupling, a split-off band counts by its Boltzmann factor at 300 K, or is left out if it's over 0.04 eV away and flat in some direction. A polaron's mass is the conductivity mass times the factor that Feynman's whole solution gives for the ellipsoid that best fits its band.", "The remaining notes are on the crystal's structure and ground state.", "Learned potentials relaxed some other structures of this formula and put them higher, and DFT didn't calculate them, so one may still be lower."]}, "run_times": {"this_property": ["r²SCAN DFPT Γ-point phonons, permittivity and Born charges with their ground state (30 atoms, 75 k-points, further k-points of its own for the field's response): 3.0 min on 16 vCPUs (AMD EPYC).", "r²SCAN single point with band energies, 2 runs (30 atoms, 32 k-points): 24 s (bands at 42 k-points) and 45 s (bands at 92 k-points) on 16 vCPUs (AMD EPYC).", "r²SCAN single point with band energies, 2 runs (30 atoms, 32 k-points, bands at 3 k-points): 21 to 22 s each on 4 vCPUs (AMD EPYC).", "r²SCAN single point with band energies (30 atoms, 32 k-points, bands at 1 k-point): 3 s on one H100 GPU.", "Together these used 69 vCPU-minutes and 3 s of an H100."]}}